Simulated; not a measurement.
{"formula": "GeSi2O6", "space_group": "C2/c", "property": "band gap", "method": {"name": "HSE06, without phonons or spin–orbit coupling, but for the values that name the coupling", "program": "dft"}, "notes": ["Coordinates of k are in the reciprocal axes of the conventional cell."], "caution": "The crystal's structure or ground state is in some doubt; see the notes after the results.", "structure": {"cell": {"a": 10.458, "b": 10.708, "c": 5.206, "beta": 120.45}, "sites": [["Ge", "4e", 0, 0.2083, 0.25], ["Si", "8f", 0.2111, 0.4201, 0.2918], ["O", "8f", 0.1147, 0.1154, 0.5543], ["O", "8f", 0.1092, 0.2965, 0.1541], ["O", "8f", 0.1734, 0.4812, 0.5297]], "relaxed_in": "r²SCAN", "starting_structure": "a calculated one from the Alexandria database"}, "values": {"band_gap_eV": 6.63, "gap_type": "indirect", "valence_top_at": "zone-boundary point k = (0, 1, 0)", "conduction_bottom_at": "Γ", "least_direct_gap_eV": 6.82, "least_direct_gap_at": "Γ", "band_gap_with_spin_orbit_eV": 6.63}, "ground_state": {"method": "r²SCAN", "program": "dft", "energy_above_hull_meV_per_atom": 42, "band_gap_eV": 5.4, "magnetic_order": "none"}, "notes_on_the_results": {"notes": ["Spin–orbit coupling doesn't change the gap in r²SCAN on this structure, and so is taken not to change HSE06's.", "The remaining notes are on the crystal's structure and ground state.", "The crystal's relaxation moved far from the starting structure."], "on_the_method": {"known_error": "In our tests on 19 crystals other than halides to which it gave over 6 eV, HSE06 missed the measured gap, mostly an edge of absorption, by 0.65 eV on average, and was usually too narrow."}}, "run_times": {"this_property": ["HSE06 single point (18 atoms, 24 k-points): 22 s on 16 vCPUs (AMD EPYC).", "r²SCAN+SOC single point with band energies (18 atoms, 45 k-points, with a search for the band edges over many further k-points): 3.0 min on 16 vCPUs (AMD EPYC).", "Together these used 53 vCPU-minutes.", "Of these, the runs added for a study of the band edges with spin–orbit coupling (methods run: r²SCAN+SOC) used 47 vCPU-minutes.", "A calculation may also rest on runs that weren't added for it."]}}